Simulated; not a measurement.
{"formula": "BiFe2SnO6", "space_group": "P1", "property": "Mössbauer parameters", "of": {"nucleus": "119Sn"}, "method": {"name": "r²SCAN", "program": "dft", "known_error": "In our tests its isomer shifts missed 27 measured ones by 0.12 mm/s on average, and its splittings were typically a quarter off, and too large for tin(II)."}, "notes": ["The parameters are for atoms at rest. Velocities are for the γ ray of 23.87 keV. They are calculated without the U, on the structure and in the magnetic order that r²SCAN+U gave. The splitting has the sign of eQVzz, for the excited level's tabulated quadrupole moment Q of −132 mb (Stone, IAEA, INDC(NDS)-0833, 2021).", "The hyperfine field rests on the calculated magnetic order, leaves out its orbital and dipolar parts, and isn't given as a value. At Sb in Pd₂MnSb it was 15% too large (Phys. Rev. C 13, OSTI 7362589).", "The isomer shift is against CaSnO₃ or SnO₂, from the density at the nucleus by a straight line that is fitted to the measured shifts of 27 sites. How well it ranks similar crystals hasn't been tested.", "Spin–orbit coupling is left out, which can move the gradients at and beside Bi and Sn. In our tests it moved some heavy elements' by next to nothing, and Bi's in Bi₂Se₃ by over half.", "The gradients are those of the magnetic state, whose order, uneven filling of the orbitals or slight distortion can give a site a gradient or an asymmetry that the structure's symmetry forbids.", "The remaining notes are on the crystal's structure and ground state.", "In our tests on oxides, the gap in r²SCAN with a U missed measured ones by 0.5 eV on average, and was about as often too wide as too narrow.", "r²SCAN+U can choose the wrong magnetic order, or give one to a crystal that really has none."], "caution": "Some of these results are doubtful; see the notes after them.", "structure": {"cell": {"a": 5.4, "b": 5.399, "c": 5.748, "alpha": 91.05, "beta": 117.03, "gamma": 119.78}, "sites": [["Bi", "1a", 0, 0, 0], ["Fe", "1a", 0.5465, 0.2703, 0.8335], ["Fe", "1a", 0.564, 0.7837, 0.3548], ["Sn", "1a", 0.9659, 0.4855, 0.4596], ["O", "1a", 0.0511, 0.1856, 0.6374], ["O", "1a", 0.0881, 0.4507, 0.1671], ["O", "1a", 0.4418, 0.8814, 0.6422], ["O", "1a", 0.5147, 0.0705, 0.1699], ["O", "1a", 0.7046, 0.6319, 0.158], ["O", "1a", 0.7516, 0.5787, 0.6364]], "relaxed_in": "r²SCAN+U (U = 2.5 eV on Fe)", "starting_structure": "a calculated one from the Alexandria database"}, "values": {"sites": {"Sn": {"isomer_shift_mm_per_s": 0.32, "quadrupole_splitting_mm_per_s": -0.24, "Vzz_1e21_V_per_m2": 2.92, "asymmetry": 0.17, "Vzz_axis": "at 63° to its shortest bond (to O)", "contact_hyperfine_field_T": null}}}, "ground_state": {"method": "r²SCAN+U", "program": "dft", "energy_above_hull_meV_per_atom": 85, "magnetic_order": "ferrimagnetic"}, "notes_on_the_results": {"notes": ["At Sn the calculation gives a contact hyperfine field of −6.3 T, counted as positive along the crystal's net spin moment.", "By Löwdin's projections, Sn's valence shell holds 0.88 s and 1.52 p electrons, of which the p orbital along the axis of Vzz holds 0.50 electrons, and the two across it 0.51 each on average. These counts move charge from anions to cations, so they compare only between sites with like neighbours, and to about 0.03 electron. In our tests an imbalance of under 0.2 electron followed the gradient poorly. In a few test crystals an s electron was worth about +3.6 mm/s of shift, and a p electron −0.4.", "By the DFT code in r²SCAN the crystal is a metal, with moments of up to 3.76 μB, so these values are of another state than the DFT code's in r²SCAN+U.", "The remaining notes are on the crystal's structure and ground state.", "The electrons with a U may settle in several states, and this is the lowest that a search found in this cell."]}, "run_times": {"this_property": ["r²SCAN single point (10 atoms, 100 k-points, spin-polarised): 77 s on 4 vCPUs (AMD EPYC).", "r²SCAN single point, 2 runs (10 atoms, 9×9×9 k-mesh, spin-polarised): 92 s to 2.0 min each on 16 vCPUs (AMD EPYC).", "r²SCAN single point with electric field gradients, 2 runs (10 atoms, spin-polarised): 3.4 min (1,584 k-points) and 8.0 min (3,150 k-points) on 16 vCPUs (AMD EPYC).", "Together these used 4.1 vCPU-hours."]}}